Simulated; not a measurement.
{"material": "amorphous SiO₂/largely crystalline HfO₂ with an oxide layer of 50% Hg and 50% Ta", "family": "dipole layers between amorphous silica and largely crystalline hafnia", "design": {"dopant": "Hg", "codopant": "Ta", "share": 50}, "added_cations_1e14_per_cm2": {"Hg": 3.63, "Ta": 3.63}, "method": "Learned potentials made this structure. NEP89 quenched the two films, and PET-MAD relaxed them, and then, with every mass set to 25 u, melted the middle of the stack at 5000 K, held it at 3200 K for 4.5 ps, cooled it to 1400 K in 9 ps and then to 100 K, and relaxed it. r²SCAN at 500 eV (PAW, Γ point, dipole correction) then relaxed it for up to 12 steps, towards 0.12 eV/Å. Atoms tagged 0 stayed where the potentials put them, and those tagged 2 moved as one body. The undoped stacks' and crystalline oxides' values were calculated beforehand in the DFT code, with the same PAW files. A threshold shift is the vacuum step of a blank, which is the same stack with a layer of HfO₂, less this stack's.", "check_against_measurements": "This method missed its check: for six elements, differences between mean shifts were 0.32 V off, where 0.25 was allowed and predicting no change gives 0.44. That supports a large change's direction, and not its size. The other quantities are unchecked. No measured shift was compared for Hg.", "limits": "There is no silicon channel, gate metal or fixed charge, and the layer was put at the interface by hand. The potentials have no explicit long-range electrostatics. PET-MAD's energies favour large dipoles more than r²SCAN's do, so it probably exaggerates differences between layers. The slab's free faces can set its gap. The melt's height is fixed by an assumed volume for each oxide, which the added thickness mostly repeats.", "note": "This is one small glass. Its step scatters from glass to glass by 0.6 to 1.2 V, depending on the layer, so only the mean of many is a prediction. A state's shares are as the DFT code divides it among the atoms, and another division would give other shares.", "zero_of_the_shifts": "The blank only adds HfO₂ to HfO₂, which should shift nothing, yet its vacuum step lies 0.26 ± 0.05 V from that of the stack with no layer, for an unknown cause. So the zero of these shifts is unsure by about that much, and those from the blank were mostly more negative than the measured ones.", "left_out_of_the_mean_because": "the gap was under 0.2 eV", "r2SCAN": {"vacuum_step_hafnia_less_silica_eV": -1.151, "slab_gap_eV": 0.011, "highest_filled_state_shares": {"O": 0.95, "Si": 0.04, "Hf": 0.0, "Hg": 0.0, "Ta": 0.0}, "lowest_empty_state_shares": {"O": 0.84, "Si": 0.01, "Hf": 0.03, "Hg": 0.13, "Ta": 0.0}, "threshold_shift_V": -0.489, "largest_force_left_eV_per_angstrom": 0.147, "dopants": {"Hg": {"effective_coordination_number": 3.28, "oxygen_bond_angstrom": 2.306, "share_of_its_oxygens_on_Si": 0.67, "share_of_its_oxygens_on_Hf": 0.27}, "Ta": {"effective_coordination_number": 4.35, "oxygen_bond_angstrom": 1.887, "share_of_its_oxygens_on_Si": 0.18, "share_of_its_oxygens_on_Hf": 0.71}}, "Si_O_Si_bridges": 44, "oxygens_on_one_Si": 8, "O_O_bonds": 0}, "structure_from_the_learned_potentials": {"cell_angstrom": [10.5, 10.5, 29.0], "elements": "O O Si O Si O Si O O O O Si O Si O O Si O O O O O O Si O O O O Si O O O Si Si Si O O Si O O Si O Si O O Si Si O O Si O Si Si O Si Si O O O O O O O O O O O Si O O Si Si O O Hf Hf O O O Hf Hf O O O O Hf Hf O Hf O Hf Hf O O O O O O O Hf Hf O O O O O O O O O Hf Hf O O O Hf Hf O O Hf O Hf O O O O Hf O Hf Hf O Hf Hf O O O O O Hf O Hf O O O O O O O O O O Hg O O Ta Hg O O O Hg O Ta Ta O Ta Hg", "tags": "0000110011101101010100000011000010000101101100111010111101000110010010101112212211121221222121112122111121111221121212222122211122211222121212211111111111111111111111", "positions_angstrom": [[2.664, 7.051, 7.284], [5.564, 3.476, 7.755], [6.219, 0.589, 6.785], [2.446, 10.055, 8.695], [4.238, 4.074, 11.577], [0.909, 6.281, 17.406], [6.163, 3.412, 6.254], [1.375, 8.033, 5.251], [6.965, 2.093, 12.491], [6.618, 6.592, 9.856], [10.061, 10.109, 14.548], [8.824, 4.387, 7.072], [4.958, 5.565, 11.664], [5.523, 1.71, 13.132], [7.292, 1.156, 7.897], [0.838, 5.91, 10.64], [5.41, 6.345, 5.761], [4.036, 7.067, 9.659], [6.736, 7.254, 5.452], [9.572, 1.9, 12.799], [0.376, 8.959, 7.502], [8.032, 5.595, 7.752], [9.531, 3.603, 8.313], [0.558, 3.048, 8.335], [3.46, 4.846, 8.333], [6.916, 9.828, 6.05], [4.635, 3.026, 12.727], [9.906, 0.041, 9.19], [0.179, 8.973, 5.904], [4.008, 6.889, 5.067], [3.392, 2.081, 8.355], [5.607, 4.732, 5.437], [1.155, 4.389, 11.1], [7.649, 8.38, 6.242], [3.836, 6.4, 8.21], [9.908, 4.815, 5.932], [5.872, 1.86, 5.788], [8.291, 1.362, 11.962], [5.21, 6.528, 7.36], [0.858, 8.503, 10.018], [10.239, 3.122, 13.656], [7.77, 8.082, 7.853], [5.266, 6.892, 10.707], [9.166, 6.942, 9.792], [9.162, 8.438, 5.605], [3.307, 0.58, 7.733], [7.866, 6.819, 8.836], [0.151, 4.12, 12.364], [9.043, 3.947, 14.428], [0.934, 4.253, 5.826], [2.651, 4.318, 11.662], [4.21, 3.451, 8.619], [8.215, 0.448, 9.209], [5.691, 1.669, 14.716], [0.772, 9.657, 8.882], [4.652, 9.178, 12.789], [0.987, 2.714, 5.205], [4.653, 3.423, 10.167], [1.383, 4.032, 7.356], [1.86, 5.415, 5.193], [4.829, 0.07, 7.481], [1.03, 3.282, 9.882], [5.008, 0.271, 12.555], [2.594, 0.757, 6.278], [7.766, 3.491, 6.273], [3.904, 5.197, 17.773], [0.278, 0.039, 5.397], [2.464, 6.873, 5.664], [5.406, 8.174, 11.682], [0.528, 1.597, 7.586], [10.497, 7.3, 10.642], [1.073, 1.298, 6.056], [6.304, 8.052, 17.636], [4.973, 7.199, 20.356], [7.977, 5.227, 19.828], [2.485, 8.693, 23.512], [1.014, 8.696, 22.119], [7.957, 0.852, 16.208], [8.985, 8.704, 21.912], [2.487, 1.692, 23.512], [9.518, 8.677, 19.733], [7.66, 3.332, 20.311], [3.136, 7.629, 15.971], [1.339, 10.445, 23.933], [5.288, 8.677, 14.216], [2.486, 5.19, 23.51], [10.403, 3.443, 22.397], [4.668, 3.402, 20.264], [7.74, 5.195, 23.496], [3.784, 6.942, 23.882], [5.149, 6.944, 22.407], [4.478, 1.661, 19.328], [3.783, 10.443, 23.887], [0.175, 3.427, 20.272], [3.63, 8.585, 18.24], [6.253, 5.323, 18.988], [8.986, 1.694, 21.914], [8.355, 1.627, 10.37], [1.018, 5.192, 22.114], [5.147, 10.444, 22.409], [4.349, 5.352, 19.706], [10.082, 7.773, 12.161], [4.908, 10.219, 20.189], [1.22, 8.667, 19.111], [3.731, 8.698, 21.926], [5.263, 10.317, 16.638], [7.827, 7.357, 19.928], [10.278, 6.752, 20.256], [8.194, 10.264, 12.347], [6.261, 8.695, 22.113], [5.15, 3.443, 22.406], [0.778, 1.802, 19.107], [0.872, 2.77, 14.708], [6.263, 1.692, 22.12], [1.548, 3.423, 18.116], [10.404, 6.944, 22.395], [2.957, 9.248, 19.946], [9.036, 6.947, 23.865], [6.593, 10.442, 23.931], [7.738, 8.695, 23.498], [8.989, 5.196, 21.912], [4.972, 8.38, 16.24], [1.339, 3.444, 23.933], [9.034, 10.447, 23.875], [3.735, 1.691, 21.926], [9.368, 1.597, 18.357], [9.821, 0.039, 16.648], [2.447, 6.033, 19.708], [7.741, 1.693, 23.502], [10.401, 10.447, 22.399], [3.783, 3.439, 23.882], [6.306, 8.542, 19.485], [8.121, 1.475, 19.868], [6.263, 5.195, 22.112], [6.594, 3.447, 23.928], [1.342, 6.941, 23.928], [6.376, 3.451, 16.554], [9.034, 3.445, 23.868], [0.813, 5.15, 19.133], [3.735, 5.19, 21.926], [2.331, 2.398, 16.156], [1.017, 1.695, 22.117], [6.595, 6.946, 23.926], [6.405, 1.487, 18.615], [7.685, 9.969, 19.936], [9.259, 9.136, 17.847], [0.975, 1.086, 17.167], [4.111, 2.204, 17.47], [8.124, 8.051, 14.358], [0.892, 9.042, 16.324], [3.073, 8.89, 12.666], [9.092, 4.373, 16.399], [2.979, 0.898, 15.235], [7.407, 9.711, 9.753], [1.85, 7.867, 17.35], [6.44, 6.572, 13.679], [3.556, 3.898, 15.352], [10.276, 0.092, 20.312], [2.56, 0.709, 19.553], [2.153, 9.71, 14.358], [5.518, 6.24, 15.629], [9.186, 9.033, 13.34], [4.902, 4.614, 16.359], [9.244, 4.938, 18.315], [6.219, 1.416, 16.541], [8.287, 5.242, 12.429]]}, "structure_after_r2SCAN": {"cell_angstrom": [10.5, 10.5, 29.0], "elements": "O O Si O Si O Si O O O O Si O Si O O Si O O O O O O Si O O O O Si O O O Si Si Si O O Si O O Si O Si O O Si Si O O Si O Si Si O Si Si O O O O O O O O O O O Si O O Si Si O O Hf Hf O O O Hf Hf O O O O Hf Hf O Hf O Hf Hf O O O O O O O Hf Hf O O O O O O O O O Hf Hf O O O Hf Hf O O Hf O Hf O O O O Hf O Hf Hf O Hf Hf O O O O O Hf O Hf O O O O O O O O O O Hg O O Ta Hg O O O Hg O Ta Ta O Ta Hg", "tags": "0000110011101101010100000011000010000101101100111010111101000110010010101112212211121221222121112122111121111221121212222122211122211222121212211111111111111111111111", "positions_angstrom": [[2.664, 7.051, 7.284], [5.564, 3.476, 7.755], [6.219, 0.589, 6.785], [2.446, 10.055, 8.695], [4.3, 4.056, 11.559], [0.986, 5.905, 17.145], [6.163, 3.412, 6.254], [1.375, 8.033, 5.251], [7.055, 2.025, 12.574], [6.632, 6.59, 9.841], [9.996, 9.924, 14.433], [8.824, 4.387, 7.072], [5.005, 5.546, 11.641], [5.552, 1.631, 13.057], [7.292, 1.156, 7.897], [0.855, 5.838, 10.612], [5.41, 6.345, 5.761], [4.034, 7.054, 9.661], [6.736, 7.254, 5.452], [9.663, 1.726, 12.666], [0.376, 8.959, 7.502], [8.032, 5.595, 7.752], [9.531, 3.603, 8.313], [0.558, 3.048, 8.335], [3.46, 4.846, 8.333], [6.916, 9.828, 6.05], [4.738, 3.006, 12.693], [9.912, 0.033, 9.186], [0.179, 8.973, 5.904], [4.008, 6.889, 5.067], [3.392, 2.081, 8.355], [5.607, 4.732, 5.437], [1.223, 4.329, 11.084], [7.649, 8.38, 6.242], [3.836, 6.4, 8.21], [9.908, 4.815, 5.932], [5.872, 1.86, 5.788], [8.303, 1.25, 11.934], [5.21, 6.528, 7.36], [0.877, 8.464, 10.0], [10.286, 2.94, 13.57], [7.77, 8.082, 7.853], [5.277, 6.882, 10.692], [9.2, 6.913, 9.747], [9.162, 8.438, 5.605], [3.307, 0.58, 7.733], [7.877, 6.812, 8.828], [0.246, 3.973, 12.332], [9.056, 3.724, 14.298], [0.934, 4.253, 5.826], [2.717, 4.306, 11.642], [4.21, 3.451, 8.619], [8.234, 0.431, 9.163], [5.583, 1.413, 14.639], [0.786, 9.64, 8.883], [4.697, 9.192, 12.712], [0.987, 2.714, 5.205], [4.696, 3.404, 10.15], [1.383, 4.032, 7.356], [1.86, 5.415, 5.193], [4.829, 0.07, 7.481], [1.069, 3.239, 9.866], [5.078, 0.252, 12.347], [2.594, 0.757, 6.278], [7.766, 3.491, 6.273], [4.068, 4.991, 17.513], [0.278, 0.039, 5.397], [2.464, 6.873, 5.664], [5.415, 8.169, 11.628], [0.528, 1.597, 7.586], [10.531, 7.239, 10.604], [1.073, 1.298, 6.056], [6.384, 7.631, 17.379], [5.059, 6.908, 20.083], [8.153, 4.965, 19.675], [2.605, 8.374, 23.26], [1.135, 8.376, 21.866], [7.968, 0.633, 16.059], [9.106, 8.385, 21.659], [2.607, 1.372, 23.259], [9.615, 8.352, 19.492], [7.764, 3.058, 20.096], [3.176, 7.277, 15.726], [1.46, 10.125, 23.68], [5.24, 8.709, 14.147], [2.606, 4.87, 23.257], [10.523, 3.123, 22.144], [4.738, 3.1, 20.008], [7.86, 4.875, 23.244], [3.904, 6.622, 23.63], [5.269, 6.624, 22.154], [4.516, 1.321, 19.164], [3.903, 10.123, 23.635], [0.274, 3.094, 20.032], [3.699, 8.23, 17.97], [6.397, 5.0, 18.836], [9.106, 1.374, 21.662], [8.286, 1.573, 10.35], [1.138, 4.872, 21.861], [5.267, 10.124, 22.156], [4.451, 5.049, 19.468], [10.11, 7.677, 12.124], [4.994, 9.871, 19.928], [1.306, 8.329, 18.85], [3.852, 8.378, 21.674], [5.384, 9.999, 16.639], [7.911, 7.065, 19.673], [10.353, 6.402, 19.991], [8.154, 10.148, 12.221], [6.381, 8.375, 21.86], [5.27, 3.123, 22.154], [0.88, 1.437, 18.924], [0.897, 2.534, 14.63], [6.384, 1.372, 21.867], [1.692, 3.072, 17.92], [10.525, 6.624, 22.142], [3.062, 8.856, 19.717], [9.156, 6.627, 23.612], [6.713, 10.122, 23.678], [7.858, 8.375, 23.246], [9.109, 4.876, 21.659], [5.022, 8.104, 16.052], [1.459, 3.124, 23.68], [9.155, 10.127, 23.622], [3.856, 1.371, 21.673], [9.456, 1.287, 18.156], [9.822, -0.188, 16.495], [2.548, 5.782, 19.401], [7.861, 1.373, 23.25], [10.521, 10.127, 22.147], [3.904, 3.119, 23.63], [6.397, 8.246, 19.205], [8.195, 1.172, 19.661], [6.384, 4.875, 21.86], [6.714, 3.127, 23.675], [1.462, 6.621, 23.675], [6.367, 3.216, 16.374], [9.154, 3.126, 23.615], [0.929, 4.799, 18.893], [3.855, 4.87, 21.673], [2.403, 2.045, 15.973], [1.137, 1.375, 21.865], [6.715, 6.626, 23.673], [6.464, 1.261, 18.474], [7.785, 9.666, 19.658], [9.344, 8.813, 17.595], [1.069, 0.735, 16.983], [4.142, 1.791, 17.282], [7.977, 7.898, 14.2], [0.967, 8.722, 16.064], [3.085, 9.002, 12.557], [9.146, 4.121, 16.242], [2.992, 0.534, 14.921], [7.424, 9.659, 9.683], [1.924, 7.488, 17.139], [6.792, 6.073, 13.558], [3.557, 3.572, 15.178], [10.39, -0.237, 20.054], [2.636, 0.326, 19.362], [2.083, 9.18, 14.309], [5.527, 6.01, 15.248], [9.094, 8.88, 13.227], [4.945, 4.384, 16.046], [9.372, 4.628, 18.146], [6.223, 1.151, 16.429], [8.366, 4.845, 11.908]]}, "run_times": ["melt and quench of 2 cells with the learned potential PET-MAD, 64 runs (166 atoms): 2,967 to 5,848 s each on 4 vCPUs (AMD EPYC, Intel Xeon).", "r²SCAN relaxation, 120 runs (166 atoms): 178 to 1,209 s each on 16 vCPUs (AMD EPYC, Intel Xeon).", "HSE06 single point, 3 runs (166 atoms): 631 to 930 s each on 16 vCPUs (AMD EPYC, Intel Xeon)."]}